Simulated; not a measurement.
{"compound": "Fe(C5Me5)2", "formula": "C20H30Fe", "g_per_mol": 326.3, "ligands_with_charges_guessed_from_their_bond_lengths": {"C5Me5": "Cc1c(C)c(C)[c-](C)c1C, bound by 5 C"}, "crystal": "The start is a measured structure (at 90 K, Sanjuan-Szklarz et al., 2016, doi:10.1107/S2052252515020941; COD 1556821). As it's used here, it's in Cmce and is made of molecules, with 2 C20H30Fe in a primitive cell.", "method": "Plane-wave PAW DFT in VASP 6.6.1, at 520 eV, without spin–orbit coupling. rev-vdW-DF2 relaxed the crystal, with its cell and in its starting symmetry unless a mode at Γ proved clearly unstable, and the free molecule. r²SCAN-D4, r²SCAN+rVV10 and, in all but the dearest crystals, PBE0-D4 are single points on those structures. The compound is taken to stay this crystal and to evaporate whole: melting, other crystal forms, the loss of a ligand and decomposition weren't calculated, so a value doesn't show that it can be sublimed. Each molecule is in a cube that keeps it over 9 Å from its images, with a dipole correction. The crystal's k-mesh is 2×2×2 for its energies, in a primitive cell of 9.4×9.4×9.9 Å, and repeats over at least 10.5 Å for its relaxation. PBE0's exact exchange is cut off at 7 Å in both phases. No larger or smaller molecule was tried in the vapour. Every method shares rev-vdW-DF2's harmonic vibrations. The crystal has no thermal expansion or disorder, which overstates the entropy of sublimation and the pressure. The gas is ideal, with one conformer and any mirror image. Above its melting point the real pressure is the liquid's, which is lower. The vibrations come from finite differences, of 0.015 Å in the gas and 0.015 Å in the crystal, in a cell of 204 atoms at one k-point, with Phonopy and no dipole–dipole correction. Imaginary modes count as real, and none as under 8 cm⁻¹. By our own approximation, each group that can turn has a weak further spring, so that its entropy tends to a free rotor's and doesn't grow without limit.", "known_errors": ["In a check against measurements, rev-vdW-DF2 met our marks for enthalpies and temperatures, but missed our mark for changes between like compounds. They're mostly halides, carbonyls, cyclopentadienyls and β-diketonates, with no amide or alkoxide. Some vibrations, single points and gases' shapes were redone after its first scores.", "On 69 measured crystals the enthalpy's mean error was 13% in rev-vdW-DF2, 13% in r²SCAN-D4, 19% in r²SCAN+rVV10 and 11% in PBE0-D4, with biases of +8%, +3%, +17% and +3%. Part of that is the measurements', as two of one compound differ by 13% on average, in the 39 that have several. In rev-vdW-DF2 the change between 92 like pairs was off by 14 kJ/mol (81% of its mean size), with the right sign in 40 of the 53 changes of 10 kJ/mol or more.", "On 29, the kelvins at which a measured pressure is reached were off by 8%, 12%, 8% and 12%, in that order of methods, and the pressures by a mean 1.0, 1.6, 1.0 and 1.7 powers of ten. For the 16 metal-organics, hypothetical packings included, log10 of the calculated pressure over the measured one averaged +1.2, +1.9, +0.1 and +2.4, and 9 M(acac)3's entropies of sublimation were 12 to 20% too high, which r²SCAN+rVV10's high enthalpies offset.", "Hypothetical packings were off by 24% in 25 enthalpies and 15% in 6 temperatures, in rev-vdW-DF2. The worst temperature, ZrBr4's, was off by -44%.", "A second DFT program, our DFT code, repeated 44 early crystals' static energies on the same structures. It differed by a mean 1.5% in r²SCAN+rVV10, but was always lower in rev-vdW-DF2: by 4 to 7% for compounds with carbon, and by up to 18% for halides.", "In small crystals, 680 eV (six tested) or finer grids (five) moved the static energies by 0.6% at most. Another 3 Å on the least vacuum and the mesh's least repeat (eleven) moved them by up to 0.3%, or 2% in SbI3. A larger cell for the vibrations moved six crystals' entropies by up to 1.6%, and their lowest optical modes by up to 7%, but in 39 whose first cell had forces of over 0.04 eV/Å it moved the entropy by up to 6%, and in 17 of those a low mode by 10 to 58%. ", "For a random 30 early molecules of over 35 atoms, a longer search of the gas's shapes, from another seed, gained at most 0.6 kJ/mol (0.3% of the static energy). "], "spin": {"net_unpaired_electrons": "0", "about": "No other spin of the crystal's own molecule was calculated."}, "sublimation": [{"change": "Fe(C5Me5)2, crystal → Fe(C5Me5)2, gas", "static_energy_kJ_per_mol": {"rev-vdW-DF2": 114.9, "r²SCAN-D4": 100.4, "r²SCAN+rVV10": 119.5, "PBE0-D4": 96.2, "range": "23.3 kJ/mol, 22% of their mean size"}, "enthalpy_at_298_K_kJ_per_mol": {"rev-vdW-DF2": 110.9, "r²SCAN-D4": 96.5, "r²SCAN+rVV10": 115.5, "PBE0-D4": 92.2, "range": "23.3 kJ/mol, 22% of their mean size"}, "entropy_at_298_K_and_1_bar_J_per_mol_K": 198, "zero_point_change_kJ_per_mol": -2.8}], "vapour_pressure_over_the_crystal": {"°C": [25, 125, 175, 225], "log10_Pa": {"r²SCAN-D4": [-1.6, 2.7, 4.0, 5.1], "r²SCAN+rVV10": [-4.9, 0.2, 1.8, 3.1], "PBE0-D4": [3.2, 4.5, 5.6]}, "K_at_which_it_is_133_Pa_(1_Torr)": {"rev-vdW-DF2": 440, "r²SCAN-D4": 382, "r²SCAN+rVV10": 459, "PBE0-D4": 365, "range": "94 K, 23% of their mean size"}}, "parts_of_the_first_static_energy_kJ_per_mol": {"parting_the_rigid_molecules_in_rev-vdW-DF2": 118.0, "their_relaxing_in_the_gas_in_rev-vdW-DF2": -3.1, "the_D4_term_of_r²SCAN-D4": 70.4, "the_D4_term_of_PBE0-D4": 111.7}, "in_rev-vdW-DF2": {"mean_bonds_Å": {"measured": {"Fe–C": 2.052}, "relaxed_crystal": {"Fe–C": 2.043}, "gas": {"Fe–C": 2.045}}, "crystal": {"density_g_per_cm3": 1.282, "short_contacts_between_molecules_Å": {"C···C": 3.43, "C···H": 2.87, "H···H": 2.38}, "lowest_optical_modes_at_Γ_cm-1": "5 18 45 45 56 59 60 63 66 69 75 133", "space_group": "Cmce", "hall_symbol": "-C 2ac 2", "cell_Å_and_degrees": [15.032, 11.367, 9.892, 90.0, 90.0, 90.0], "fractional_sites": "Fe 0.5000 0.0000 0.0000; C 0.3933 0.0481 0.2746; C 0.3280 0.8469 0.0733; C 0.0000 0.2250 0.9431; C 0.4521 0.9713 0.1905; C 0.9225 0.3804 0.0995; C 0.0000 0.3242 0.0426; H 0.3290 0.0644 0.2244; H 0.3786 0.0068 0.3736; H 0.9243 0.6340 0.2951; H 0.2828 0.9231 0.0795; H 0.8200 0.3070 0.9726; H 0.8043 0.2815 0.1481; H 0.0000 0.1383 0.9937; H 0.9411 0.2274 0.8770"}, "gas": {"Fe(C5Me5)2": {"search": "The learned potential OrbMol-v2 relaxed 24 shaken starts, with any groups turned, and no other isomer tried. DFT relaxed the shape that it has in the crystal's start, and the potential's lowest. They ended within 0.3 kJ/mol. One ring was then turned halfway to its next atom and it was relaxed again, which lowered it by 1.2 kJ/mol.", "ligand_atoms_at_bonding_distance": "Fe has 10 C", "dipole_D": 0.0, "symmetry_within_0.3_Å": {"symmetry_number": 10}, "lowest_modes_cm-1": "13i 138 138 139 139 140 140 143 147 147 160 160", "structure_Å": "Fe 0.000 0.000 0.000; C 2.636 -0.339 -1.817; C 0.550 -2.747 -1.587; C 0.983 2.394 -1.916; C -2.393 -1.504 -1.543; C -2.125 1.674 -1.746; C 1.123 2.603 1.528; C 2.776 -0.130 1.626; C -1.986 1.883 1.697; C 0.689 -2.538 1.857; C -2.253 -1.295 1.901; C 1.154 -0.205 -1.675; C 0.213 -1.290 -1.572; C 0.409 1.027 -1.720; C -1.113 -0.730 -1.552; C -0.993 0.703 -1.644; C 0.541 1.225 1.545; C 1.286 -0.007 1.589; C -0.860 0.901 1.621; C 0.345 -1.092 1.693; C -0.981 -0.532 1.713; H 3.018 -1.230 -1.297; H 2.924 -0.431 -2.880; H 3.167 0.536 -1.410; H 1.533 -2.944 -1.132; H -0.194 -3.344 -1.038; H 0.583 -3.134 -2.622; H 0.355 3.171 -1.456; H 1.069 2.635 -2.991; H 1.990 2.480 -1.480; H -2.719 -1.738 -2.573; H -2.289 -2.459 -1.007; H -3.207 -0.941 -1.062; H -1.857 2.659 -1.335; H -3.017 1.320 -1.207; H -2.419 1.827 -2.801; H 1.294 2.972 2.555; H 2.091 2.631 1.005; H 0.455 3.322 1.029; H 3.118 -1.079 1.188; H 3.149 -0.095 2.666; H 3.267 0.686 1.075; H -2.916 1.471 1.278; H -2.194 2.164 2.746; H -1.757 2.809 1.150; H 1.633 -2.794 1.352; H 0.808 -2.798 2.925; H -0.094 -3.194 1.446; H -3.107 -0.790 1.423; H -2.495 -1.402 2.974; H -2.188 -2.309 1.478"}}}, "doubts": ["Some of these results are doubtful; see the notes after them."], "notes_on_the_results": {"doubts": ["Free Fe(C5Me5)2 has 1 mode under 15 cm⁻¹ in size. Unless it's only a group's turning, such a mode swings too far in the harmonic model, and each may overstate the pressure two to four times."]}, "run_times": ["r²SCAN single point on a molecule, to choose its spin, in VASP (51 atoms): 147 s on 16 vCPUs (AMD EPYC).", "rev-vdW-DF2 relaxation of a crystal and its cell in VASP (102 atoms): 443 s on 16 vCPUs (AMD EPYC).", "rev-vdW-DF2 force constants of a crystal by finite differences in VASP, 2 runs (204 atoms): 1,919 to 2,298 s each on 32 vCPUs (AMD EPYC).", "phonons and free energies from the force constants, in Phonopy (102 atoms): 4 s on 4 vCPUs (AMD EPYC).", "single points on a crystal, up to r²SCAN+rVV10, in VASP (102 atoms): 310 s on 16 vCPUs (AMD EPYC).", "single points on a crystal, up to PBE0, in VASP (102 atoms): 2,923 s on 16 vCPUs (AMD EPYC).", "rev-vdW-DF2 single point on a molecule in its crystal's shape, in VASP (51 atoms): 151 s on 16 vCPUs (AMD EPYC).", "a search of a molecule's shapes, with the learned potential OrbMol-v2 (51 atoms): 158 s on 8 vCPUs (AMD EPYC).", "rev-vdW-DF2 relaxation of a molecule in VASP, 3 runs (51 atoms): 199 to 1,115 s each on 16 vCPUs (AMD EPYC).", "rev-vdW-DF2 force constants of a molecule by finite differences in VASP (51 atoms): 1,940 s on 16 vCPUs (AMD EPYC).", "single points on a molecule, up to r²SCAN+rVV10, in VASP (51 atoms): 695 s on 16 vCPUs (AMD EPYC).", "single points on a molecule, up to PBE0, in VASP (51 atoms): 291 s on 16 vCPUs (AMD EPYC)."]}